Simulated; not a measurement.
{"formula": "Rb2NbI4Cl2", "space_group": "C2/m", "property": "relaxed structure and formation energy", "method": {"name": "r²SCAN+rVV10", "program": "dft"}, "notes": ["A learned potential took the relaxation's first steps, and DFT finished it. No distortion of lower symmetry was looked for, except any that an order of spins or orbitals brings, so the crystal may be unstable against one.", "The values with spin–orbit coupling rest on a further run, with no atom moved and the spins started along c. All the others leave it out.", "The hull is built from a list of measured and predicted phases of these elements, in the same method. Most of those were relaxed by a learned potential and then loosely by DFT, which in a few left the potential's cell as it was.", "In our tests the cohesive energies of 22 transition metals missed by 0.4 eV per atom on average, and a compound carries its elements' errors in proportion.", "The formation energy is relative to bcc Rb, bcc Nb, solid I₂ and Cl₂ molecules.", "Our list of phases has no other structure of this formula, so none was compared.", "Its gap is called direct or indirect in the zone of the magnetic cell, which is twice as large as the crystal's primitive cell and folds its bands.", "Without a U, the gap in r²SCAN+rVV10 of a compound with moments on an open d shell can be several times too narrow.", "r²SCAN+rVV10 can choose the wrong magnetic order, or give one to a crystal that really has none."], "structure": {"cell": {"a": 12.59, "b": 8.137, "c": 6.349, "beta": 97.09}, "sites": [["Rb", "4i", 0.3464, 0, 0.7102], ["Nb", "2a", 0, 0, 0], ["I", "8j", 0.1048, 0.2486, 0.7888], ["Cl", "4i", 0.1431, 0, 0.2772]], "relaxed_in": "r²SCAN+rVV10", "before_relaxation": {"source": "a calculated one from the Alexandria database", "space_group": "C2/m", "cell": {"a": 13.047, "b": 8.341, "c": 6.673, "beta": 96.82}, "sites": [["Rb", "4i", 0.3433, 0, 0.7299], ["Nb", "2a", 0, 0, 0], ["I", "8j", 0.0997, 0.244, 0.7923], ["Cl", "4i", 0.1408, 0, 0.2613]]}}, "values": {"formation_energy_eV_per_atom": -1.396, "energy_above_hull_meV_per_atom": 9, "cohesive_energy_eV_per_atom": 3.27, "band_gap_eV": 0.71, "gap_is_direct": false, "least_direct_gap_eV": 0.74, "density_g_per_cm3": 4.33, "volume_Å3_per_atom": 35.86, "magnetic_order": "antiferromagnetic", "kind_of_order_is_decided_in_this_method": true, "net_moment_μB_per_formula_unit": 0.0, "formation_energy_with_spin_orbit_eV_per_atom": -1.386, "band_gap_with_spin_orbit_eV": 0.7, "dimensions_of_bonding": 3, "is_polar": false, "nearest_neighbours_Å": {"Nb–Cl": 2.36, "Nb–I": 2.84, "Rb–Cl": 3.52}, "neighbours": {"Rb": "3 Cl (1 at 3.52 and 2 at 4.07 Å) and 8 I at 3.74 to 3.88 Å [1 more Cl at 4.67 Å]", "Nb": "2 Cl at 2.36 Å (180° apart) and 4 I at 2.84 Å [NbCl₂I₄ octahedron]", "I": "1 Nb at 2.84 Å and 4 Rb at 3.74 to 3.88 Å", "Cl": "1 Nb at 2.36 Å and 3 Rb (1 at 3.52 and 2 at 4.07 Å)"}, "lowest_mixture_of_other_formulas": [{"formula": "Rb2NbI6", "space_group": "C2/m", "share_of_atoms": 0.667, "formation_energy_eV_per_atom": -1.103, "structure_is_by_analogy": true}, {"formula": "Rb2NbCl6", "space_group": "Fm-3m", "share_of_atoms": 0.333, "formation_energy_eV_per_atom": -2.006, "structure_is_from": "the Materials Project"}], "energy_above_that_mixture_meV_per_atom": 9}, "notes_on_the_results": {"on_the_method": {"known_error": "On compounds with a large volume per atom in our tests, it missed measured formation enthalpies by 0.06 eV per atom and volumes by 1.7% on average. Its competing phases and elements may have used any of our builds. Put on one zero, their energies agreed within 0.13 meV per atom in nine of ten, but about one magnetic run in fifty ended in another state."}}, "run_times": {"relaxation_and_ground_state": ["The learned potential PET-MAD, first guess at the structure, which DFT may not use (9 atoms): 11 s on 4 vCPUs (Intel Xeon).", "r²SCAN+rVV10 single point, 6 runs (9 atoms): from 7 s (36 k-points, light settings) to 15 s (48 k-points, spin-polarised, light settings) on 4 vCPUs, summing to 61 s.", "r²SCAN+rVV10 single point, 6 runs (spin-polarised): from 5 s to 12 s (both of those: 18 atoms, 24 k-points, light settings) on 16 vCPUs, summing to 52 s.", "r²SCAN+rVV10 relaxation, 4 runs (spin-polarised): from 7 s (9 atoms, 120 k-points, 2 steps) to 36 s (18 atoms, 72 k-points, 2 steps) on 16 vCPUs, summing to 67 s.", "r²SCAN+rVV10 single point with band energies, 4 runs (18 atoms, spin-polarised): from 9 s (24 k-points, bands at 12 k-points) to 99 s (72 k-points, bands at 142 k-points) on 16 vCPUs, summing to 2.7 min.", "r²SCAN+rVV10+SOC single point with band energies (18 atoms, 24 k-points, bands at 12 k-points): 63 s on 16 vCPUs (Intel Xeon).", "Together these used 97 vCPU-minutes."]}}